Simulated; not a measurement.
{"formula": "BiScSbO6", "space_group": "P-31c", "property": "Mössbauer parameters", "of": {"nucleus": "121Sb"}, "method": {"name": "r²SCAN", "program": "dft", "known_error": "In our tests its isomer shifts missed 16 measured ones by 0.5 mm/s on average, and its quadrupole couplings missed 83 measured ones of various elements, three of them Sb's, by 10% in the median."}, "notes": ["The parameters are for atoms at rest. Velocities are for the γ ray of 37.13 keV. The coupling is eQVzz, for the ground level's tabulated quadrupole moment Q of −543 mb (Stone, IAEA, INDC(NDS)-0833, 2021).", "The isomer shift is against InSb, from the density at the nucleus by a straight line that is fitted to the measured shifts of 16 sites. In our tests that line put InSb itself at +0.47 mm/s, and not at zero. How well it ranks similar crystals hasn't been tested.", "Spin–orbit coupling is left out, which can move the gradients at and beside Bi and Sb. In our tests it moved some heavy elements' by next to nothing, and Bi's in Bi₂Se₃ by over half.", "The remaining notes are on the crystal's structure and ground state.", "By the formula's charges, its Bi or Sb has a partly filled s shell, so in the real crystal those ions may split into two valences and open a gap. In our tests BaBiO₃, SrBiO₃ and BiO₂ were metals with one Bi site, but had gaps in lower forms with two."], "structure": {"cell": {"a": 5.361, "c": 9.352}, "sites": [["Bi", "2b", 0, 0, 0], ["Sc", "2c", "1/3", "2/3", 0.25], ["Sb", "2d", "2/3", "1/3", 0.25], ["O", "12i", 0.0158, 0.3609, 0.6351]], "relaxed_in": "r²SCAN", "starting_structure": "a calculated one from the Alexandria database"}, "values": {"sites": {"Sb": {"isomer_shift_mm_per_s": 8.02, "quadrupole_coupling_mm_per_s": -1.83, "Vzz_1e21_V_per_m2": 4.17, "asymmetry": 0, "Vzz_axis": "along c"}}}, "ground_state": {"method": "r²SCAN", "program": "dft", "energy_above_hull_meV_per_atom": 108, "magnetic_order": "none"}, "notes_on_the_results": {"notes": ["By Löwdin's projections, Sb's valence shell holds 0.98 s and 1.78 p electrons, of which the p orbital along the axis of Vzz holds 0.58 electrons, and the two across it 0.60 each on average. These counts move charge from anions to cations, so they compare only between sites with like neighbours, and to about 0.03 electron. In our tests an imbalance of under 0.2 electron followed the gradient poorly. In a few test crystals an s electron was worth about −19 mm/s of shift, and a p electron +1."]}, "run_times": {"this_property": ["r²SCAN single point with electric field gradients, 2 runs (18 atoms): 11 s (486 k-points) and 13 s (1,008 k-points) on 16 vCPUs.", "r²SCAN single point (18 atoms, 486 k-points): 9 s on 16 vCPUs (AMD EPYC).", "Together these used 8.8 vCPU-minutes."]}}